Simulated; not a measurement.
{"formula": "Sr6As2PCl3", "space_group": "C2/m", "property": "spin–orbit splittings at the band edges", "method": {"name": "r²SCAN with spin–orbit coupling", "program": "dft", "known_error": "In our tests on 11 semiconductors with no atom heavier than tellurium, r²SCAN's split-off energies were typically 5% under the measured ones (in Carrier and Wei, arXiv:cond-mat/0403409), while its gaps are usually too narrow, and its spin splittings have had only one test against measurement (Sakano et al., arXiv:1205.3005)."}, "notes": ["The bands, and so the gap, were made self-consistent with spin–orbit coupling, with no atom moved.", "The crystal has an inversion, which with time reversal keeps every level twofold, so no band's spins are split.", "Coordinates of k are in the reciprocal axes of the conventional cell.", "The remaining notes are on the crystal's structure and ground state.", "The gap in r²SCAN+rVV10 is typically 20 to 30% too narrow, by our tests."], "values": {"r²SCAN_gap_without_the_coupling_eV": 1.65, "r²SCAN_gap_with_the_coupling_eV": 1.59, "valence_top_at": "Γ", "conduction_bottom_at": "zone-boundary point k = (0.5, 0.5, −0.5)", "valence_spin_splitting_meV": 0, "valence_spin_splitting_coefficient_α_eV_Å": 0, "conduction_spin_splitting_meV": 0, "conduction_spin_splitting_coefficient_α_eV_Å": 0}, "structure": {"cell": {"a": 7.735, "b": 13.397, "c": 7.466, "beta": 110.2}, "sites": [["Sr", "4i", 0.2541, 0, 0.7761], ["Sr", "8j", 0.2393, 0.1643, 0.2248], ["As", "4g", 0, 0.3332, 0], ["P", "2a", 0, 0, 0], ["Cl", "2d", 0, 0.5, 0.5], ["Cl", "4h", 0, 0.1654, 0.5]], "relaxed_in": "r²SCAN+rVV10", "starting_structure": "a calculated one from the Alexandria database"}, "ground_state": {"method": "r²SCAN+rVV10", "program": "dft", "energy_above_hull_meV_per_atom": 20, "magnetic_order": "none"}, "notes_on_the_results": {"notes": ["Without the coupling, neither edge is a threefold level that lies clear of the other bands, so no split-off energy is given."]}, "run_times": {"this_property": ["r²SCAN single point, 2 runs (12 atoms): 11 s (3×3×3 k-mesh) and 24 s (5×5×5 k-mesh) on 4 vCPUs (Intel Xeon).", "r²SCAN single point with band energies, 2 runs (12 atoms, 3×3×3 k-mesh): 13 s (bands at 81 k-points) and 16 s (bands at 56 k-points) on 16 vCPUs (Intel Xeon).", "r²SCAN single point with band energies (12 atoms, 3×3×3 k-mesh, bands at 30 k-points): 11 s on 4 vCPUs (AMD EPYC).", "r²SCAN+SOC single point with band energies (12 atoms, 3×3×3 k-mesh, with a search for the band edges over many further k-points): 23 s on 16 vCPUs (Intel Xeon).", "Together these used 17 vCPU-minutes."]}}